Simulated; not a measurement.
{"film": "borophosphosilicate glass with three B and two P to 14 Si", "gas": "H₂O", "bond": "Si–O", "reaction": "Si–O + H₂O → Si–OH + H–O", "method": "Plane-wave PAW DFT in VASP 6.6.1, at Γ, in fixed periodic cells with one molecule and no spin. The learned potential PET-MAD, with D3(BJ), proposed paths from each bond's roomiest sides, chose the bonds that DFT repeats, and chose the optimiser's steps. r²SCAN+rVV10 converged every minimum and saddle on its own forces at 400 eV, and relaxed down both sides of each saddle. Vibrations, and the energies that an outcome or a doubt quotes, are also at those settings. The other energies are single points at those structures, at 600 eV and with harder PAW datasets for most non-metals, in r²SCAN+rVV10, r²SCAN, rev-vdW-DF2 and PBE0-D3(BJ), of which the last three may prefer other structures. The top and the products were also tried as a triplet and with opposed spins, in r²SCAN+rVV10.", "cells": "The film is modelled by 5 periodic cells, with no surface, which were chosen from 12 for a low energy and a wide gap. Each was built from chosen groups, with no dangling bond, by Wooten, Winer and Weaire's bond switching on our own rough springs, at a chosen 2.18 g/cm³, so its chemistry is assumed, and a deposited film has more defects. The learned potential PET-MAD-S 1.6 then relaxed each, with or without a brief anneal, and kept whichever of 40 or more local disturbances lowered it, and r²SCAN+rVV10 relaxed it to zero stress. This record uses 3 of them, with their atoms relaxed again in VASP.", "atoms_in_a_cell": {"Si": 28, "B": 6, "P": 4, "O": 75}, "check_against_measurements": "These reactions missed our check against the literature, which is thin, and covers only H₂O and H₂ at Si–O, Ge–O, Si–Si and Si–N. With zero-point energies, r²SCAN+rVV10's lowest energies of reaction were 0.5 to 1.6 eV under four measured enthalpies, in silica, a sodium silicate and amorphous silicon, with one sign right. That mean error of 1.1 eV, or 530% of their size, misses both our first mark of 35% and the looser 0.3 eV that replaced it. Looking afterwards, we found each measured value between our lowest and typical ones, so these quickly made cells' most strained bonds are probably weaker than those that such measurements see. Only two of three measured orders were right, as H₂ came out harder to free from silicon than from its nitride. Two barriers met their mark of 25% on average, which says little: H₂'s release from silicon was 36% too high, and SiO₂'s typical barrier for H₂O matched a value that a model only extrapolates from the growth of cracks.", "known_errors": "In 14 such reactions of small molecules, all four functionals put the top too low against CCSD(T), by 0.16 to 0.23 eV on average (12 to 18%). So their agreement doesn't bound the error, and a rate may be 10³ to 10⁴ times too high at 25 °C, though tunnelling would raise the true one. Their energies of reaction were 0.03 to 0.05 eV off (4 to 8%). At 26 bonds in films, none of them a sulphide or selenide, our second DFT code agreed in r²SCAN+rVV10 to about 0.01 eV (1 to 2%). So did a 2×2×2 mesh, but for In₂O₃ and silicon's Si–Si, where it was 0.05 to 0.08 eV higher (3 to 13%). The search can miss the molecule's lowest pose near a bond, which leaves a barrier too low. The rest is by the learned potential. In a cell twice as wide, tops moved by 0.05 eV on average (3%) and products by 0.08 eV (13%), mostly down. The choice of random bonds leaves a typical value unsure by about 0.2 eV (11% of a top, and 27% of an energy of reaction), and a lowest value depends on these cells' few most strained bonds. In eight cases of silicon's compounds with no metal, a search with twice the effort moved no lowest or median top or energy of reaction by over 0.07 eV (7% of their mean size).", "definitions": "The molecule H–Y splits across one of the film's bonds M–X, to give M–Y and X–H. Here M is Si, X is O, and Y is the molecule's O. Energies over the free gas include the strain of making room in a cell of fixed volume, which a surface would spare, and which can outweigh the bonds' own energies in a dense film or for a large molecule. The molecule reacts alone, inside the film. A second molecule, a surface, a charge or a radical can lower the barrier greatly. Other reactions, as where H goes to an atom that isn't bonded to M, weren't searched, and may be easier or end lower. These products too may lie lower once they have moved further apart. The top is the path's highest saddle, and the barrier counts from the lowest minimum found before it, which is usually the intact molecule near the bond or bound to M. Its way through the film to that minimum isn't included, and may be the slower step. The potential also proposed other forms of the molecule and of the products near the path's two ends, and the ways between those and the path weren't followed. The energy of reaction is that of the products' lowest form found. Where the film relaxed lower once the gas was taken away, energies count from that. Rates are for one bond, by harmonic transition-state theory, with no tunnelling or back reaction. Only the molecule, M, X and X's own H vibrate, none more softly than 60 cm⁻¹. A prefactor goes with the barrier as given, and so holds the zero-point term. The rate at 1 bar is the rate once there times the chance that a molecule is there, in equilibrium with an ideal gas, and free energies have each gas at 1 bar. The film needn't last at these temperatures.", "search": "The cells have 336 such bonds. The potential searched 24 at random, and 24 more whose tops or products were their cell's lowest in a quicker look at the rest. At the random ones it found a saddle at 24. Those counts aren't DFT's.", "summary_eV": {"the lowest top over the free gas": {"r²SCAN+rVV10": 0.32, "r²SCAN": 0.52, "rev-vdW-DF2": 0.29, "PBE0-D3(BJ)": 0.42, "note": "Of the 7 bonds studied, the molecule splits at another bond first at 1."}, "the barrier at the bond with the lowest top": {"r²SCAN+rVV10": 1.3, "r²SCAN": 1.3, "rev-vdW-DF2": 1.24, "PBE0-D3(BJ)": 1.33, "note": "Of the 7 bonds studied, the molecule splits at another bond first at 1."}, "the lowest energy of reaction": {"r²SCAN+rVV10": -0.7, "r²SCAN": -0.54, "rev-vdW-DF2": -0.47, "PBE0-D3(BJ)": -0.68}, "a typical top over the free gas": {"r²SCAN+rVV10": 1.24, "r²SCAN": 1.45, "rev-vdW-DF2": 1.26, "PBE0-D3(BJ)": 1.38, "note": "It's over 3 bonds. A doubt at one of them: The path's stretches weren't all joined by saddles' own descents, so it may have a further hump."}, "a typical barrier": {"r²SCAN+rVV10": 1.8, "r²SCAN": 1.81, "rev-vdW-DF2": 1.71, "PBE0-D3(BJ)": 1.85, "note": "It's over 3 bonds. A doubt at one of them: The path's stretches weren't all joined by saddles' own descents, so it may have a further hump."}, "a typical energy of reaction": {"r²SCAN+rVV10": 0.23, "r²SCAN": 0.45, "rev-vdW-DF2": 0.24, "PBE0-D3(BJ)": 0.37, "note": "It's over 3 bonds."}}, "methods_agree_on": {"the sign of the lowest energy of reaction": true, "the sign of a typical energy of reaction": true, "the order of the bonds' tops": false, "the order of their energies of reaction": false}, "bonds": [{"cell": 1, "atoms_M_and_X": [2, 55], "chosen_for": "being typical", "outcome": "The path has one saddle. The products' lowest form is 0.08 eV under the path's own end.", "over_the_free_gas_and_the_bare_film_eV": {"before the top": {"r²SCAN+rVV10": -0.52, "r²SCAN": -0.34, "rev-vdW-DF2": -0.46, "PBE0-D3(BJ)": -0.43}, "top": {"r²SCAN+rVV10": 1.15, "r²SCAN": 1.37, "rev-vdW-DF2": 1.17, "PBE0-D3(BJ)": 1.31}, "products": {"r²SCAN+rVV10": 0.03, "r²SCAN": 0.24, "rev-vdW-DF2": 0.13, "PBE0-D3(BJ)": 0.13}}, "barrier_eV": {"r²SCAN+rVV10": 1.67, "r²SCAN": 1.71, "rev-vdW-DF2": 1.64, "PBE0-D3(BJ)": 1.75}, "r²SCAN+rVV10": {"zero-point_energies_to_add_eV": {"before the top": 0.08, "top": 0.03, "products": 0.09}, "top's_imaginary_wavenumber_with_the_rest_of_the_film_held_per_cm": 20, "bare_film": {"M's_neighbours_Å": "O 1.60, O 1.61, O 1.62, O 1.64", "X's_neighbours_Å": "Si 1.63, Si 1.64", "angles_at_X_from_M_degrees": [128], "distances_Å": {"M–X": 1.64}, "Bader_charges": {"M": 3.28, "X": -1.63}, "gap_at_Γ_eV": {"r²SCAN+rVV10": 5.78, "PBE0-D3(BJ)": 7.81}}, "before the top": {"distances_Å": {"M–X": 1.65, "M–Y": 3.86, "Y–H": 0.97, "X–H": 2.18}, "Bader_charges": {"M": 3.28, "X": -1.63, "Y": -1.26, "H": 0.64}, "Y's_neighbours_Å": "H 0.97, H 0.97", "gap_at_Γ_eV": {"r²SCAN+rVV10": 5.71, "PBE0-D3(BJ)": 7.75}}, "top": {"distances_Å": {"M–X": 1.86, "M–Y": 1.83, "Y–H": 1.47, "X–H": 1.04}, "Bader_charges": {"M": 3.27, "X": -1.55, "Y": -1.39, "H": 0.68}, "gap_at_Γ_eV": {"r²SCAN+rVV10": 5.71, "PBE0-D3(BJ)": 7.72}}, "products": {"distances_Å": {"M–X": 3.81, "M–Y": 1.6, "Y–H": 3.33, "X–H": 0.97}, "Bader_charges": {"M": 3.26, "X": -1.47, "Y": -1.52, "H": 0.67}, "Y's_neighbours_Å": "H 0.98, Si 1.60", "gap_at_Γ_eV": {"r²SCAN+rVV10": 5.69, "PBE0-D3(BJ)": 7.72}}, "atoms_about_M_at_the_top_Å": "Si(M) 0.00 0.00 0.00; O -1.45 -0.42 0.64; O -0.01 0.21 -1.62; O 0.07 1.66 0.35; O(Y) 0.58 -1.73 -0.12; O(X) 1.33 -0.21 1.29; H(H) 1.42 -1.19 0.95; H 1.10 -2.00 -0.90; Si 0.30 -0.72 -2.89; O 2.79 0.22 -1.20; Si 2.54 0.79 1.83; O 1.83 -1.31 -2.75; O 2.94 1.88 0.73; O -1.42 -3.01 1.30; O 2.00 1.41 3.19; O 3.81 -0.24 2.09", "rates": {"25 °C": {"log10_prefactor_per_s": 12.8, "log10_rate_once_there_per_s": -15.5, "log10_rate_at_1_bar_per_s": -15.6, "its_range_over_the_methods": [-18.7, -15.5], "free_energy_of_reaction_eV": 0.56}, "400 °C": {"log10_prefactor_per_s": 12.1, "log10_rate_once_there_per_s": -0.4, "log10_rate_at_1_bar_per_s": -4.1, "its_range_over_the_methods": [-5.7, -4.1], "free_energy_of_reaction_eV": 1.16}, "900 °C": {"log10_prefactor_per_s": 11.9, "log10_rate_once_there_per_s": 4.7, "log10_rate_at_1_bar_per_s": -0.2, "its_range_over_the_methods": [-1.1, -0.2], "free_energy_of_reaction_eV": 1.91}}}, "doubts": ["Some of these results are doubtful; see the notes after them."], "notes_on_the_results": {"doubts": ["The path's stretches weren't all joined by saddles' own descents, so it may have a further hump."]}}, {"cell": 1, "atoms_M_and_X": [11, 40], "chosen_for": "a low top", "outcome": "The path has one saddle.", "over_the_free_gas_and_the_bare_film_eV": {"before the top": {"r²SCAN+rVV10": -0.98, "r²SCAN": -0.78, "rev-vdW-DF2": -0.95, "PBE0-D3(BJ)": -0.91}, "top": {"r²SCAN+rVV10": 0.32, "r²SCAN": 0.52, "rev-vdW-DF2": 0.29, "PBE0-D3(BJ)": 0.42}, "products": {"r²SCAN+rVV10": -0.58, "r²SCAN": -0.39, "rev-vdW-DF2": -0.54, "PBE0-D3(BJ)": -0.47}}, "barrier_eV": {"r²SCAN+rVV10": 1.3, "r²SCAN": 1.3, "rev-vdW-DF2": 1.24, "PBE0-D3(BJ)": 1.33}, "r²SCAN+rVV10": {"zero-point_energies_to_add_eV": {"before the top": 0.12, "top": -0.01, "products": 0.1}, "top's_imaginary_wavenumber_with_the_rest_of_the_film_held_per_cm": 894, "bare_film": {"M's_neighbours_Å": "O 1.61, O 1.61, O 1.62, O 1.63", "X's_neighbours_Å": "Si 1.62, Si 1.63", "angles_at_X_from_M_degrees": [133], "distances_Å": {"M–X": 1.62}, "Bader_charges": {"M": 3.27, "X": -1.63}, "gap_at_Γ_eV": {"r²SCAN+rVV10": 5.78, "PBE0-D3(BJ)": 7.81}}, "before the top": {"distances_Å": {"M–X": 1.67, "M–Y": 1.88, "Y–H": 0.98, "X–H": 2.43}, "Bader_charges": {"M": 3.28, "X": -1.62, "Y": -1.41, "H": 0.7}, "Y's_neighbours_Å": "H 0.98, H 1.00, Si 1.88", "gap_at_Γ_eV": {"r²SCAN+rVV10": 5.75, "PBE0-D3(BJ)": 7.79}}, "top": {"distances_Å": {"M–X": 1.95, "M–Y": 1.72, "Y–H": 1.28, "X–H": 1.15}, "Bader_charges": {"M": 3.26, "X": -1.55, "Y": -1.44, "H": 0.67}, "gap_at_Γ_eV": {"r²SCAN+rVV10": 5.75, "PBE0-D3(BJ)": 7.78}}, "products": {"distances_Å": {"M–X": 3.29, "M–Y": 1.62, "Y–H": 1.69, "X–H": 0.98}, "Bader_charges": {"M": 3.26, "X": -1.51, "Y": -1.48, "H": 0.7}, "Y's_neighbours_Å": "H 0.98, Si 1.62", "gap_at_Γ_eV": {"r²SCAN+rVV10": 5.71, "PBE0-D3(BJ)": 7.76}}, "atoms_about_M_at_the_top_Å": "Si(M) 0.00 0.00 0.00; O -1.59 -0.36 0.18; O 0.09 1.18 -1.19; O 0.29 1.06 1.27; O(Y) 0.58 -1.26 -1.02; O(X) 0.87 -1.34 1.11; H(H) 0.91 -1.83 0.07; H 0.20 -1.46 -1.91; Si -2.93 0.28 -0.41; O 3.06 0.24 -0.68; Si 2.01 -1.14 2.28; O 3.00 0.09 1.93; O -0.38 -1.31 -3.50; O 1.27 -0.95 3.70; O 3.09 -1.77 -2.38; O 2.93 -2.45 2.40; O 0.81 -4.36 -0.98", "rates": {"25 °C": {"log10_prefactor_per_s": 14.9, "log10_rate_once_there_per_s": -7.1, "log10_rate_at_1_bar_per_s": -7.1, "its_range_over_the_methods": [-7.7, -6.1], "free_energy_of_reaction_eV": -0.03}, "400 °C": {"log10_prefactor_per_s": 13.9, "log10_rate_once_there_per_s": 4.1, "log10_rate_at_1_bar_per_s": 2.4, "its_range_over_the_methods": [0.9, 2.6], "free_energy_of_reaction_eV": 0.59}, "900 °C": {"log10_prefactor_per_s": 13.6, "log10_rate_once_there_per_s": 8.0, "log10_rate_at_1_bar_per_s": 3.5, "its_range_over_the_methods": [2.6, 3.6], "free_energy_of_reaction_eV": 1.37}}}}, {"cell": 1, "atoms_M_and_X": [16, 84], "chosen_for": "a low top", "outcome": "By DFT, the molecule splits at another bond first, so only these products are given, as DFT relaxed them from the potential's.", "over_the_free_gas_and_the_bare_film_eV": {"products": {"r²SCAN+rVV10": -0.44, "r²SCAN": -0.22, "rev-vdW-DF2": -0.4, "PBE0-D3(BJ)": -0.33}}, "r²SCAN+rVV10": {"zero-point_energies_to_add_eV": {"products": 0.1}, "bare_film": {"M's_neighbours_Å": "O 1.61, O 1.61, O 1.62, O 1.66", "X's_neighbours_Å": "P 1.57, Si 1.66", "angles_at_X_from_M_degrees": [123], "distances_Å": {"M–X": 1.66}, "Bader_charges": {"M": 3.26, "X": -1.59}, "gap_at_Γ_eV": {"r²SCAN+rVV10": 5.78, "PBE0-D3(BJ)": 7.81}}, "products": {"distances_Å": {"M–X": 2.83, "M–Y": 1.64, "Y–H": 1.51, "X–H": 1.02}, "Bader_charges": {"M": 3.25, "X": -1.47, "Y": -1.49, "H": 0.7}, "Y's_neighbours_Å": "H 0.99, Si 1.64", "other_bonds_changed": {"made": {"B–O": 1}}, "gap_at_Γ_eV": {"r²SCAN+rVV10": 5.77, "PBE0-D3(BJ)": 7.8}}, "atoms_about_M_in_the_products_Å": "Si(M) 0.00 0.00 0.00; O 0.20 -1.22 -1.04; O 0.58 -0.54 1.41; O 0.76 1.36 -0.47; O(Y) -1.58 0.41 0.17; H -1.83 1.36 0.12; H(H) -2.07 -0.97 0.56; B 0.31 1.93 -1.63; O -0.52 1.16 -2.42; O(X) -1.93 -1.98 0.62; O -1.56 -0.67 2.94; O -1.85 3.20 -0.10; P -2.99 -2.83 -0.07; O -3.11 -2.42 -1.53; O -2.58 -4.27 0.09; O -4.35 -2.53 0.61", "rates": {"25 °C": {"free_energy_of_reaction_eV": 0.12}, "400 °C": {"free_energy_of_reaction_eV": 0.76}, "900 °C": {"free_energy_of_reaction_eV": 1.59}}}}, {"cell": 1, "atoms_M_and_X": [17, 97], "chosen_for": "being typical", "outcome": "The path has one saddle. The barrier counts from another minimum of the molecule's, which lies 0.61 eV under the path's start. The molecule rests on another atom than M, and the barrier includes its move from there, where it may split more easily.", "over_the_free_gas_and_the_bare_film_eV": {"before the top": {"r²SCAN+rVV10": -0.82, "r²SCAN": -0.61, "rev-vdW-DF2": -0.72, "PBE0-D3(BJ)": -0.75}, "top": {"r²SCAN+rVV10": 1.26, "r²SCAN": 1.49, "rev-vdW-DF2": 1.22, "PBE0-D3(BJ)": 1.44}, "products": {"r²SCAN+rVV10": 0.45, "r²SCAN": 0.67, "rev-vdW-DF2": 0.35, "PBE0-D3(BJ)": 0.63}}, "barrier_eV": {"r²SCAN+rVV10": 2.08, "r²SCAN": 2.1, "rev-vdW-DF2": 1.94, "PBE0-D3(BJ)": 2.19}, "r²SCAN+rVV10": {"zero-point_energies_to_add_eV": {"before the top": 0.13, "top": 0.03, "products": 0.11}, "top's_imaginary_wavenumber_with_the_rest_of_the_film_held_per_cm": 466, "bare_film": {"M's_neighbours_Å": "O 1.60, O 1.61, O 1.62, O 1.62", "X's_neighbours_Å": "Si 1.61, Si 1.61", "angles_at_X_from_M_degrees": [144], "distances_Å": {"M–X": 1.61}, "Bader_charges": {"M": 3.27, "X": -1.63}, "gap_at_Γ_eV": {"r²SCAN+rVV10": 5.78, "PBE0-D3(BJ)": 7.81}}, "before the top": {"distances_Å": {"M–X": 1.61, "M–Y": 4.73, "Y–H": 0.99, "X–H": 5.02}, "Bader_charges": {"M": 3.27, "X": -1.63, "Y": -1.39, "H": 0.67}, "Y's_neighbours_Å": "H 0.99, H 1.05, B 1.58", "other_bonds_changed": {"made": {"B–O(Y)": 1}}, "gap_at_Γ_eV": {"r²SCAN+rVV10": 5.72, "PBE0-D3(BJ)": 7.76}}, "top": {"distances_Å": {"M–X": 1.93, "M–Y": 1.79, "Y–H": 1.35, "X–H": 1.1}, "Bader_charges": {"M": 3.26, "X": -1.53, "Y": -1.39, "H": 0.64}, "gap_at_Γ_eV": {"r²SCAN+rVV10": 5.77, "PBE0-D3(BJ)": 7.8}}, "products": {"distances_Å": {"M–X": 3.11, "M–Y": 1.62, "Y–H": 1.64, "X–H": 0.99}, "Bader_charges": {"M": 3.26, "X": -1.5, "Y": -1.51, "H": 0.67}, "Y's_neighbours_Å": "H 1.01, Si 1.62", "gap_at_Γ_eV": {"r²SCAN+rVV10": 5.75, "PBE0-D3(BJ)": 7.79}}, "atoms_about_M_at_the_top_Å": "Si(M) 0.00 0.00 0.00; O 0.65 0.10 -1.50; O -0.18 -1.51 0.65; O 1.21 0.46 1.03; O(Y) -1.66 -0.13 -0.68; O(X) -0.79 1.75 0.15; H(H) -1.55 1.19 -0.40; H -2.25 -0.56 -0.04; B 2.04 1.42 1.48; Si -0.09 -0.12 -2.92; O -2.76 0.00 1.81; Si -1.38 2.74 1.33; O -0.74 -1.61 -3.01; B -1.18 -2.55 -2.13; O -0.68 2.30 2.70; O -1.26 0.96 -3.25; P -3.70 1.06 1.41; O -3.02 2.47 1.34; O -4.32 0.78 0.02; O -1.05 4.30 1.06; O -1.84 4.03 -1.09; O -3.81 0.63 -2.52", "rates": {"25 °C": {"log10_prefactor_per_s": 14.5, "log10_rate_once_there_per_s": -20.7, "log10_rate_at_1_bar_per_s": -20.7, "its_range_over_the_methods": [-22.5, -18.3], "free_energy_of_reaction_eV": 1.01}, "400 °C": {"log10_prefactor_per_s": 14.0, "log10_rate_once_there_per_s": -1.6, "log10_rate_at_1_bar_per_s": -5.0, "its_range_over_the_methods": [-6.7, -4.7], "free_energy_of_reaction_eV": 1.66}, "900 °C": {"log10_prefactor_per_s": 13.9, "log10_rate_once_there_per_s": 4.9, "log10_rate_at_1_bar_per_s": -0.8, "its_range_over_the_methods": [-1.8, -0.7], "free_energy_of_reaction_eV": 2.49}}}}, {"cell": 1, "atoms_M_and_X": [28, 45], "chosen_for": "a low top", "outcome": "The path has one saddle. The barrier counts from another minimum of the molecule's, which lies 0.02 eV under the path's start. The products' lowest form is 0.20 eV under the path's own end.", "over_the_free_gas_and_the_bare_film_eV": {"before the top": {"r²SCAN+rVV10": -0.48, "r²SCAN": -0.3, "rev-vdW-DF2": -0.43, "PBE0-D3(BJ)": -0.44}, "top": {"r²SCAN+rVV10": 0.41, "r²SCAN": 0.61, "rev-vdW-DF2": 0.46, "PBE0-D3(BJ)": 0.51}, "products": {"r²SCAN+rVV10": -0.46, "r²SCAN": -0.24, "rev-vdW-DF2": -0.32, "PBE0-D3(BJ)": -0.33}}, "barrier_eV": {"r²SCAN+rVV10": 0.89, "r²SCAN": 0.91, "rev-vdW-DF2": 0.89, "PBE0-D3(BJ)": 0.95}, "r²SCAN+rVV10": {"zero-point_energies_to_add_eV": {"before the top": 0.07, "top": -0.02, "products": 0.1}, "top's_imaginary_wavenumber_with_the_rest_of_the_film_held_per_cm": 960, "bare_film": {"M's_neighbours_Å": "O 1.61, O 1.61, O 1.62, O 1.63", "X's_neighbours_Å": "Si 1.62, Si 1.62", "angles_at_X_from_M_degrees": [144], "distances_Å": {"M–X": 1.62}, "Bader_charges": {"M": 3.27, "X": -1.63}, "gap_at_Γ_eV": {"r²SCAN+rVV10": 5.78, "PBE0-D3(BJ)": 7.81}}, "before the top": {"distances_Å": {"M–X": 1.62, "M–Y": 3.73, "Y–H": 0.97, "X–H": 3.44}, "Bader_charges": {"M": 3.27, "X": -1.63, "Y": -1.26, "H": 0.6}, "Y's_neighbours_Å": "H 0.97, H 0.98", "gap_at_Γ_eV": {"r²SCAN+rVV10": 4.95, "PBE0-D3(BJ)": 7.09}}, "top": {"distances_Å": {"M–X": 1.92, "M–Y": 1.73, "Y–H": 1.19, "X–H": 1.24}, "Bader_charges": {"M": 3.26, "X": -1.55, "Y": -1.44, "H": 0.66}, "gap_at_Γ_eV": {"r²SCAN+rVV10": 5.78, "PBE0-D3(BJ)": 7.81}}, "products": {"distances_Å": {"M–X": 3.28, "M–Y": 1.61, "Y–H": 3.47, "X–H": 0.98}, "Bader_charges": {"M": 3.25, "X": -1.49, "Y": -1.47, "H": 0.7}, "Y's_neighbours_Å": "H 0.97, Si 1.61", "gap_at_Γ_eV": {"r²SCAN+rVV10": 5.76, "PBE0-D3(BJ)": 7.79}}, "atoms_about_M_at_the_top_Å": "Si(M) 0.00 0.00 0.00; O -0.66 1.05 -1.05; O -0.80 -1.40 -0.22; O(Y) 1.48 -0.18 0.88; O -0.77 0.69 1.39; O(X) 1.39 -0.39 -1.26; H(H) 1.95 -0.49 -0.17; H 1.42 -0.49 1.83; B -1.27 -2.42 0.52; P -0.55 0.50 2.90; Si -0.37 2.55 -1.52; O 0.44 -0.54 3.26; Si 2.07 -0.30 -2.73; O 1.07 0.15 -3.91; O 3.29 0.75 -2.69; O 3.42 -2.59 -0.78; O 2.63 -1.77 -3.11", "rates": {"25 °C": {"log10_prefactor_per_s": 13.0, "log10_rate_once_there_per_s": -2.1, "log10_rate_at_1_bar_per_s": -2.2, "its_range_over_the_methods": [-4.8, -2.2], "free_energy_of_reaction_eV": 0.09}, "400 °C": {"log10_prefactor_per_s": 11.8, "log10_rate_once_there_per_s": 5.1, "log10_rate_at_1_bar_per_s": 1.9, "its_range_over_the_methods": [0.4, 1.9], "free_energy_of_reaction_eV": 0.7}, "900 °C": {"log10_prefactor_per_s": 11.4, "log10_rate_once_there_per_s": 7.6, "log10_rate_at_1_bar_per_s": 3.3, "its_range_over_the_methods": [2.4, 3.3], "free_energy_of_reaction_eV": 1.47}}}}, {"cell": 2, "atoms_M_and_X": [1, 72], "chosen_for": "low products", "outcome": "The path has one saddle. The barrier counts from another minimum of the molecule's, which lies 0.38 eV under the path's start. With the rest of the film held, the reacting atoms have no unstable vibration at the top, so their softest stands in for it, and any rate is rougher. The products' lowest form is 0.10 eV under the path's own end.", "over_the_free_gas_and_the_bare_film_eV": {"before the top": {"r²SCAN+rVV10": -0.08, "r²SCAN": 0.14, "rev-vdW-DF2": 0.12, "PBE0-D3(BJ)": 0.09}, "top": {"r²SCAN+rVV10": 0.66, "r²SCAN": 0.84, "rev-vdW-DF2": 0.86, "PBE0-D3(BJ)": 0.69}, "products": {"r²SCAN+rVV10": -0.7, "r²SCAN": -0.54, "rev-vdW-DF2": -0.47, "PBE0-D3(BJ)": -0.68}}, "barrier_eV": {"r²SCAN+rVV10": 0.73, "r²SCAN": 0.7, "rev-vdW-DF2": 0.74, "PBE0-D3(BJ)": 0.61}, "r²SCAN+rVV10": {"zero-point_energies_to_add_eV": {"before the top": 0.12, "top": 0.04, "products": 0.1}, "bare_film": {"M's_neighbours_Å": "O 1.61, O 1.61, O 1.63, O 1.65", "X's_neighbours_Å": "P 1.58, Si 1.65", "angles_at_X_from_M_degrees": [137], "distances_Å": {"M–X": 1.65}, "Bader_charges": {"M": 3.27, "X": -1.59}, "gap_at_Γ_eV": {"r²SCAN+rVV10": 5.71, "PBE0-D3(BJ)": 7.73}}, "before the top": {"distances_Å": {"M–X": 1.65, "M–Y": 4.52, "Y–H": 0.97, "X–H": 3.21}, "Bader_charges": {"M": 3.27, "X": -1.59, "Y": -1.28, "H": 0.63}, "Y's_neighbours_Å": "H 0.97, H 0.97", "gap_at_Γ_eV": {"r²SCAN+rVV10": 5.74, "PBE0-D3(BJ)": 7.76}}, "top": {"distances_Å": {"M–X": 2.26, "M–Y": 1.71, "Y–H": 1.01, "X–H": 1.53}, "Bader_charges": {"M": 3.27, "X": -1.52, "Y": -1.42, "H": 0.68}, "gap_at_Γ_eV": {"r²SCAN+rVV10": 4.98, "PBE0-D3(BJ)": 6.99}}, "products": {"distances_Å": {"M–X": 3.64, "M–Y": 1.61, "Y–H": 3.02, "X–H": 1.0}, "Bader_charges": {"M": 3.26, "X": -1.45, "Y": -1.46, "H": 0.69}, "Y's_neighbours_Å": "H 0.97, Si 1.61", "gap_at_Γ_eV": {"r²SCAN+rVV10": 5.44, "PBE0-D3(BJ)": 7.48}}, "atoms_about_M_at_the_top_Å": "Si(M) 0.00 0.00 0.00; O -0.82 -0.33 1.33; O 0.58 -1.28 -0.79; O -1.11 0.67 -1.00; O(Y) 1.08 1.32 -0.18; H(H) 1.81 1.01 0.46; O(X) 1.77 -0.21 1.38; H 1.44 1.30 -1.21; Si -1.95 0.14 -2.25; O 1.89 1.26 -2.46; P 2.55 0.01 2.65; O 0.94 -2.85 2.18; O 4.16 -0.87 -0.22; O 3.37 1.38 2.37; O 1.91 0.02 3.96; O 3.75 -1.04 2.53; Si 4.17 -1.77 1.15", "rates": {"25 °C": {"log10_prefactor_per_s": 13.5, "log10_rate_once_there_per_s": 1.1, "log10_rate_at_1_bar_per_s": -6.9, "its_range_over_the_methods": [-10.4, -6.9], "free_energy_of_reaction_eV": -0.16}, "400 °C": {"log10_prefactor_per_s": 12.5, "log10_rate_once_there_per_s": 7.0, "log10_rate_at_1_bar_per_s": -0.8, "its_range_over_the_methods": [-2.4, -0.8], "free_energy_of_reaction_eV": 0.46}, "900 °C": {"log10_prefactor_per_s": 12.1, "log10_rate_once_there_per_s": 9.0, "log10_rate_at_1_bar_per_s": 1.4, "its_range_over_the_methods": [0.5, 1.4], "free_energy_of_reaction_eV": 1.24}}}}, {"cell": 2, "atoms_M_and_X": [10, 104], "chosen_for": "being typical", "outcome": "The path has one saddle. With the rest of the film held, the reacting atoms have no unstable vibration at the top, so their softest stands in for it, and any rate is rougher.", "over_the_free_gas_and_the_bare_film_eV": {"before the top": {"r²SCAN+rVV10": -0.34, "r²SCAN": -0.14, "rev-vdW-DF2": -0.19, "PBE0-D3(BJ)": -0.22}, "top": {"r²SCAN+rVV10": 1.3, "r²SCAN": 1.5, "rev-vdW-DF2": 1.37, "PBE0-D3(BJ)": 1.38}, "products": {"r²SCAN+rVV10": 0.2, "r²SCAN": 0.43, "rev-vdW-DF2": 0.23, "PBE0-D3(BJ)": 0.36}}, "barrier_eV": {"r²SCAN+rVV10": 1.64, "r²SCAN": 1.63, "rev-vdW-DF2": 1.56, "PBE0-D3(BJ)": 1.6}, "r²SCAN+rVV10": {"zero-point_energies_to_add_eV": {"before the top": 0.09, "top": 0.06, "products": 0.1}, "bare_film": {"M's_neighbours_Å": "O 1.60, O 1.61, O 1.62, O 1.62", "X's_neighbours_Å": "Si 1.61, Si 1.62", "angles_at_X_from_M_degrees": [143], "distances_Å": {"M–X": 1.62}, "Bader_charges": {"M": 3.27, "X": -1.63}, "gap_at_Γ_eV": {"r²SCAN+rVV10": 5.71, "PBE0-D3(BJ)": 7.73}}, "before the top": {"distances_Å": {"M–X": 1.62, "M–Y": 2.79, "Y–H": 0.97, "X–H": 2.88}, "Bader_charges": {"M": 3.27, "X": -1.63, "Y": -1.25, "H": 0.63}, "Y's_neighbours_Å": "H 0.97, H 0.97", "gap_at_Γ_eV": {"r²SCAN+rVV10": 5.74, "PBE0-D3(BJ)": 7.77}}, "top": {"distances_Å": {"M–X": 1.91, "M–Y": 1.75, "Y–H": 1.58, "X–H": 1.02}, "Bader_charges": {"M": 3.26, "X": -1.53, "Y": -1.42, "H": 0.69}, "gap_at_Γ_eV": {"r²SCAN+rVV10": 5.66, "PBE0-D3(BJ)": 7.69}}, "products": {"distances_Å": {"M–X": 3.49, "M–Y": 1.63, "Y–H": 2.36, "X–H": 0.96}, "Bader_charges": {"M": 3.26, "X": -1.47, "Y": -1.47, "H": 0.66}, "Y's_neighbours_Å": "H 0.97, Si 1.63", "gap_at_Γ_eV": {"r²SCAN+rVV10": 5.69, "PBE0-D3(BJ)": 7.71}}, "atoms_about_M_at_the_top_Å": "Si(M) 0.00 0.00 0.00; O -1.10 -0.92 -0.77; O 0.85 1.10 -0.87; O -1.10 1.13 0.64; O(Y) 1.33 -1.14 -0.14; O(X) 0.19 -0.74 1.75; H(H) 0.92 -1.33 1.38; H 2.11 -0.83 -0.61; Si 0.51 -0.18 3.28; O -0.32 -3.44 -0.36; O 1.97 0.51 3.25; O -0.69 0.80 3.69; O 0.61 -1.46 4.21", "rates": {"25 °C": {"log10_prefactor_per_s": 12.5, "log10_rate_once_there_per_s": -15.2, "log10_rate_at_1_bar_per_s": -18.0, "its_range_over_the_methods": [-21.3, -18.0], "free_energy_of_reaction_eV": 0.75}, "400 °C": {"log10_prefactor_per_s": 12.0, "log10_rate_once_there_per_s": -0.2, "log10_rate_at_1_bar_per_s": -5.4, "its_range_over_the_methods": [-6.9, -5.4], "free_energy_of_reaction_eV": 1.34}, "900 °C": {"log10_prefactor_per_s": 11.9, "log10_rate_once_there_per_s": 4.8, "log10_rate_at_1_bar_per_s": -1.0, "its_range_over_the_methods": [-1.8, -1.0], "free_energy_of_reaction_eV": 2.09}}}}], "run_times": ["r²SCAN+rVV10 relaxation of the film alone, in VASP, 3 runs (113 atoms): 338 to 734 s each on 16 vCPUs (AMD EPYC, Intel Xeon).", "a search for the reaction's paths with the learned potential PET-MAD and D3(BJ), 3 runs (116 atoms): 5,003 to 5,481 s each on 8 vCPUs (AMD EPYC).", "r²SCAN+rVV10 search for the saddle and its two sides, in VASP, with the learned potential PET-MAD choosing the steps, 7 runs (116 atoms): 1,455 to 4,514 s each on 16 vCPUs (AMD EPYC, Intel Xeon).", "r²SCAN+rVV10 relaxation of the products, in VASP, with the learned potential PET-MAD choosing the steps, 7 runs (116 atoms): 149 to 426 s each on 16 vCPUs (AMD EPYC, Intel Xeon).", "single points in r²SCAN+rVV10, then rev-vdW-DF2, then r²SCAN, then PBE0-D3(BJ), in VASP, 22 runs (3 to 116 atoms): 158 to 2,619 s each on 16 vCPUs (AMD EPYC, Intel Xeon).", "r²SCAN+rVV10 vibrations of the reacting atoms, by finite differences, in VASP, 26 runs (113 to 116 atoms): 525 to 2,543 s each on 16 vCPUs (AMD EPYC, Intel Xeon).", "r²SCAN+rVV10 single points with no spin, opposed spins and as a triplet, in VASP, 13 runs (116 atoms): 739 to 2,518 s each on 16 vCPUs (AMD EPYC, Intel Xeon).", "r²SCAN+rVV10 relaxation of the film once the gas is taken out, in VASP, with the learned potential PET-MAD choosing the steps, 7 runs (113 atoms): 241 to 641 s each on 16 vCPUs (AMD EPYC, Intel Xeon).", "r²SCAN+rVV10 relaxation and vibrations of the free gas, in VASP (3 atoms): 507 s on 16 vCPUs (Intel Xeon)."]}